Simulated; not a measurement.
{"material": "amorphous Ta₀.₉Si₀.₁O₂.₄₅ on 4H-SiC", "family": "amorphous insulators on GaN and silicon carbide", "design": {"channel": "4H-SiC", "host": "Ta", "guest": "Si", "share": 0.1, "nitrogen": 0}, "what": "one periodic stack of amorphous Ta₀.₉Si₀.₁O₂.₄₅ and 4H-SiC(0001), with two interfaces", "formula": "Ta24C120H24O78Si123", "method": "Quenched from the melt with the learned potential PET-MAD, and partly relaxed in r²SCAN with the channel's inner planes held. The barriers use this stack's line-up, HSE06 edges for the channel, and dielectric-dependent PBE0 edges for the vibrating glass. The channel is two mirrored halves, whose backs are capped with hydrogen and face each other across a gap.", "check_against_measurements": {"summary": "Barriers for holes were compared with 18 photoemission values from three groups, mostly of simple oxides on GaN. A change of insulator within one group's values was 0.63 eV off, against 1.03 eV for predicting no change, but among the metal oxides alone it was hardly better than predicting no change. Barriers for electrons failed the same check (1.6 eV off, no better than no change), and oxynitrides, the interface's own dipole and the other properties are unchecked.", "properties": {"barrier for holes": {"bar": "missed, with an error in a change of 0.63 eV, where 0.5 was allowed and predicting no change gives 1.03", "least_change_taken_as_resolved": "0.65 eV"}}, "failed": {"barrier for electrons": "an error in a change of 1.63 eV, against a bar of 0.50 and 1.60 for predicting no change"}}, "known_limit": "Against 12 measured cases on GaN and SiC, ten of this method's conduction edges were within about 0.8 eV, as often high as low. MgO's was about 3 eV too low, and that of an oxide of Al and Ti 1.5 eV too high. So a change in the barrier for electrons between insulators was no better than predicting none.", "caveats": ["By our own rule, a cell is partly crystallised if its cations' strongest Bragg peak is over half a perfect crystal's. Glassy ones have 0.15 to 0.4 of it, and some lie between.", "The hybrid's gaps of these glasses can miss those of real films by about 2 eV either way. Silica's is 9.9 eV against a measured 8.9 (Afanas'ev and Stesmans, 2000), and MgO's barriers on GaN are 2.3 eV for holes and 0.1 for electrons, against a measured 1.2 and 2.8 (Supardan and colleagues, 2019)."], "quench_ps": 13.8, "partly_crystallised": false, "strongest_bragg_peak_of_the_cations": 0.351, "barriers_ev": {"electrons": 0.349, "holes": 2.302}, "r2scan_gap_at_one_k_point_ev": 2.363, "largest_force_left_ev_angstrom": 0.118, "structure_from_learned_potential": {"lattice_angstrom": [[9.228, 5.328, 0.0], [-9.228, 5.328, 0.0], [0.0, 0.0, 45.348]], "sites_fractional": [["Si", 0.9929, 0.5005, 0.6047], ["Si", 0.168, 0.841, 0.6021], ["Si", 0.9982, 0.0016, 0.6039], ["Si", 0.1641, 0.3382, 0.6038], ["Si", 0.3341, 0.6733, 0.6031], ["Si", 0.3325, 0.1783, 0.6055], ["Si", 0.4986, 0.5073, 0.6037], ["Si", 0.6611, 0.8356, 0.6056], ["Si", 0.4995, 0.009, 0.6067], ["Si", 0.6673, 0.3442, 0.6034], ["Si", 0.8376, 0.6735, 0.6038], ["Si", 0.8327, 0.1672, 0.6041], ["C", 0.1638, 0.6688, 0.5911], ["C", 0.3357, 0.01, 0.5913], ["C", 0.1633, 0.1693, 0.5907], ["C", 0.332, 0.5047, 0.5896], ["C", 0.5002, 0.8421, 0.5905], ["C", 0.4987, 0.3398, 0.5903], ["C", 0.6678, 0.6718, 0.5914], ["C", 0.8308, 0.9992, 0.5908], ["C", 0.6669, 0.1729, 0.5917], ["C", 0.8334, 0.507, 0.5893], ["C", 0.0001, 0.8386, 0.5889], ["C", 0.9973, 0.3361, 0.5905], ["Si", 0.1658, 0.6665, 0.549], ["Si", 0.3345, 0.0024, 0.5492], ["Si", 0.1659, 0.1666, 0.549], ["Si", 0.3331, 0.5007, 0.5485], ["Si", 0.5004, 0.8356, 0.5491], ["Si", 0.4995, 0.3342, 0.5488], ["Si", 0.6669, 0.6676, 0.5492], ["Si", 0.8327, 0.9993, 0.549], ["Si", 0.6664, 0.1673, 0.5494], ["Si", 0.8335, 0.5014, 0.5484], ["Si", 0.9997, 0.8342, 0.5481], ["Si", 0.9994, 0.3338, 0.5489], ["C", 0.1667, 0.5, 0.535], ["C", 0.3333, 0.8333, 0.535], ["C", 0.1667, 1.0, 0.535], ["C", 0.3333, 0.3333, 0.535], ["C", 0.5, 0.6667, 0.535], ["C", 0.5, 0.1667, 0.535], ["C", 0.6667, 0.5, 0.535], ["C", 0.8333, 0.8333, 0.535], ["C", 0.6667, 1.0, 0.535], ["C", 0.8333, 0.3333, 0.535], ["C", 0.0, 0.6667, 0.535], ["C", 0.0, 0.1667, 0.535], ["Si", 0.1667, 0.5, 0.4933], ["Si", 0.3333, 0.8333, 0.4933], ["Si", 0.1667, 1.0, 0.4933], ["Si", 0.3333, 0.3333, 0.4933], ["Si", 0.5, 0.6667, 0.4933], ["Si", 0.5, 0.1667, 0.4933], ["Si", 0.6667, 0.5, 0.4933], ["Si", 0.8333, 0.8333, 0.4933], ["Si", 0.6667, 1.0, 0.4933], ["Si", 0.8333, 0.3333, 0.4933], ["Si", 0.0, 0.6667, 0.4933], ["Si", 0.0, 0.1667, 0.4933], ["C", 0.1667, 0.6667, 0.4794], ["C", 0.3333, 0.0, 0.4794], ["C", 0.1667, 0.1667, 0.4794], ["C", 0.3333, 0.5, 0.4794], ["C", 0.5, 0.8333, 0.4794], ["C", 0.5, 0.3333, 0.4794], ["C", 0.6667, 0.6667, 0.4794], ["C", 0.8333, 0.0, 0.4794], ["C", 0.6667, 0.1667, 0.4794], ["C", 0.8333, 0.5, 0.4794], ["C", 0.0, 0.8333, 0.4794], ["C", 0.0, 0.3333, 0.4794], ["Si", 0.1667, 0.6667, 0.4377], ["Si", 0.3333, 0.0, 0.4377], ["Si", 0.1667, 0.1667, 0.4377], ["Si", 0.3333, 0.5, 0.4377], ["Si", 0.5, 0.8333, 0.4377], ["Si", 0.5, 0.3333, 0.4377], ["Si", 0.6667, 0.6667, 0.4377], ["Si", 0.8333, 0.0, 0.4377], ["Si", 0.6667, 0.1667, 0.4377], ["Si", 0.8333, 0.5, 0.4377], ["Si", 0.0, 0.8333, 0.4377], ["Si", 0.0, 0.3333, 0.4377], ["C", 1.0, 0.5, 0.424], ["C", 0.1667, 0.8333, 0.424], ["C", 0.0, 0.0, 0.424], ["C", 0.1667, 0.3333, 0.424], ["C", 0.3333, 0.6667, 0.424], ["C", 0.3333, 0.1667, 0.424], ["C", 0.5, 0.5, 0.424], ["C", 0.6667, 0.8333, 0.424], ["C", 0.5, 1.0, 0.424], ["C", 0.6667, 0.3333, 0.424], ["C", 0.8333, 0.6667, 0.424], ["C", 0.8333, 0.1667, 0.424], ["Si", 1.0, 0.5, 0.3822], ["Si", 0.1667, 0.8333, 0.3822], ["Si", 0.0, 0.0, 0.3822], ["Si", 0.1667, 0.3333, 0.3822], ["Si", 0.3333, 0.6667, 0.3822], ["Si", 0.3333, 0.1667, 0.3822], ["Si", 0.5, 0.5, 0.3822], ["Si", 0.6667, 0.8333, 0.3822], ["Si", 0.5, 1.0, 0.3822], ["Si", 0.6667, 0.3333, 0.3822], ["Si", 0.8333, 0.6667, 0.3822], ["Si", 0.8333, 0.1667, 0.3822], ["C", 0.1667, 0.6667, 0.3683], ["C", 0.3333, 0.0, 0.3683], ["C", 0.1667, 0.1667, 0.3683], ["C", 0.3333, 0.5, 0.3683], ["C", 0.5, 0.8333, 0.3683], ["C", 0.5, 0.3333, 0.3683], ["C", 0.6667, 0.6667, 0.3683], ["C", 0.8333, 0.0, 0.3683], ["C", 0.6667, 0.1667, 0.3683], ["C", 0.8333, 0.5, 0.3683], ["C", 0.0, 0.8333, 0.3683], ["C", 0.0, 0.3333, 0.3683], ["H", 0.1667, 0.6667, 0.3447], ["H", 0.3333, 0.0, 0.3447], ["H", 0.1667, 0.1667, 0.3447], ["H", 0.3333, 0.5, 0.3447], ["H", 0.5, 0.8333, 0.3447], ["H", 0.5, 0.3333, 0.3447], ["H", 0.6667, 0.6667, 0.3447], ["H", 0.8333, 0.0, 0.3447], ["H", 0.6667, 0.1667, 0.3447], ["H", 0.8333, 0.5, 0.3447], ["H", 0.0, 0.8333, 0.3447], ["H", 0.0, 0.3333, 0.3447], ["Si", 0.9989, 0.4983, 0.0012], ["Si", 0.1632, 0.8277, 0.9992], ["Si", 0.0086, 0.0053, 0.9978], ["Si", 0.1625, 0.3332, 0.9991], ["Si", 0.3335, 0.6665, 0.0004], ["Si", 0.3358, 0.1687, 0.0001], ["Si", 0.5093, 0.5082, 0.9983], ["Si", 0.6667, 0.8362, 0.0014], ["Si", 0.5012, 0.0026, 0.0005], ["Si", 0.6707, 0.3336, 0.0], ["Si", 0.8321, 0.6748, 0.9985], ["Si", 0.834, 0.1682, 0.0018], ["C", 0.1665, 0.6654, 0.0144], ["C", 0.3303, 0.9987, 0.013], ["C", 0.1706, 0.1712, 0.0132], ["C", 0.3343, 0.4993, 0.0122], ["C", 0.498, 0.8343, 0.0141], ["C", 0.5028, 0.3353, 0.0128], ["C", 0.6686, 0.6709, 0.0152], ["C", 0.8389, 0.0025, 0.0132], ["C", 0.6674, 0.1672, 0.0151], ["C", 0.8339, 0.5047, 0.0127], ["C", 0.0023, 0.8366, 0.0128], ["C", 0.0007, 0.3345, 0.0151], ["Si", 0.1667, 0.6666, 0.0557], ["Si", 0.3322, 0.9996, 0.0552], ["Si", 0.1674, 0.1675, 0.0552], ["Si", 0.3336, 0.4996, 0.0547], ["Si", 0.4993, 0.8333, 0.0556], ["Si", 0.5004, 0.3339, 0.055], ["Si", 0.6671, 0.6671, 0.0557], ["Si", 0.835, 0.0001, 0.0552], ["Si", 0.6667, 0.1668, 0.056], ["Si", 0.8331, 0.5011, 0.055], ["Si", 0.0002, 0.8341, 0.0548], ["Si", 0.0005, 0.3337, 0.056], ["C", 0.1667, 0.5, 0.0693], ["C", 0.3333, 0.8333, 0.0693], ["C", 0.1667, 1.0, 0.0693], ["C", 0.3333, 0.3333, 0.0693], ["C", 0.5, 0.6667, 0.0693], ["C", 0.5, 0.1667, 0.0693], ["C", 0.6667, 0.5, 0.0693], ["C", 0.8333, 0.8333, 0.0693], ["C", 0.6667, 1.0, 0.0693], ["C", 0.8333, 0.3333, 0.0693], ["C", 0.0, 0.6667, 0.0693], ["C", 0.0, 0.1667, 0.0693], ["Si", 0.1667, 0.5, 0.111], ["Si", 0.3333, 0.8333, 0.111], ["Si", 0.1667, 1.0, 0.111], ["Si", 0.3333, 0.3333, 0.111], ["Si", 0.5, 0.6667, 0.111], ["Si", 0.5, 0.1667, 0.111], ["Si", 0.6667, 0.5, 0.111], ["Si", 0.8333, 0.8333, 0.111], ["Si", 0.6667, 1.0, 0.111], ["Si", 0.8333, 0.3333, 0.111], ["Si", 0.0, 0.6667, 0.111], ["Si", 0.0, 0.1667, 0.111], ["C", 0.1667, 0.6667, 0.125], ["C", 0.3333, 0.0, 0.125], ["C", 0.1667, 0.1667, 0.125], ["C", 0.3333, 0.5, 0.125], ["C", 0.5, 0.8333, 0.125], ["C", 0.5, 0.3333, 0.125], ["C", 0.6667, 0.6667, 0.125], ["C", 0.8333, 0.0, 0.125], ["C", 0.6667, 0.1667, 0.125], ["C", 0.8333, 0.5, 0.125], ["C", 0.0, 0.8333, 0.125], ["C", 0.0, 0.3333, 0.125], ["Si", 0.1667, 0.6667, 0.1666], ["Si", 0.3333, 0.0, 0.1666], ["Si", 0.1667, 0.1667, 0.1666], ["Si", 0.3333, 0.5, 0.1666], ["Si", 0.5, 0.8333, 0.1666], ["Si", 0.5, 0.3333, 0.1666], ["Si", 0.6667, 0.6667, 0.1666], ["Si", 0.8333, 0.0, 0.1666], ["Si", 0.6667, 0.1667, 0.1666], ["Si", 0.8333, 0.5, 0.1666], ["Si", 0.0, 0.8333, 0.1666], ["Si", 0.0, 0.3333, 0.1666], ["C", 1.0, 0.5, 0.1803], ["C", 0.1667, 0.8333, 0.1803], ["C", 0.0, 0.0, 0.1803], ["C", 0.1667, 0.3333, 0.1803], ["C", 0.3333, 0.6667, 0.1803], ["C", 0.3333, 0.1667, 0.1803], ["C", 0.5, 0.5, 0.1803], ["C", 0.6667, 0.8333, 0.1803], ["C", 0.5, 1.0, 0.1803], ["C", 0.6667, 0.3333, 0.1803], ["C", 0.8333, 0.6667, 0.1803], ["C", 0.8333, 0.1667, 0.1803], ["Si", 1.0, 0.5, 0.2221], ["Si", 0.1667, 0.8333, 0.2221], ["Si", 0.0, 0.0, 0.2221], ["Si", 0.1667, 0.3333, 0.2221], ["Si", 0.3333, 0.6667, 0.2221], ["Si", 0.3333, 0.1667, 0.2221], ["Si", 0.5, 0.5, 0.2221], ["Si", 0.6667, 0.8333, 0.2221], ["Si", 0.5, 1.0, 0.2221], ["Si", 0.6667, 0.3333, 0.2221], ["Si", 0.8333, 0.6667, 0.2221], ["Si", 0.8333, 0.1667, 0.2221], ["C", 0.1667, 0.6667, 0.236], ["C", 0.3333, 0.0, 0.236], ["C", 0.1667, 0.1667, 0.236], ["C", 0.3333, 0.5, 0.236], ["C", 0.5, 0.8333, 0.236], ["C", 0.5, 0.3333, 0.236], ["C", 0.6667, 0.6667, 0.236], ["C", 0.8333, 0.0, 0.236], ["C", 0.6667, 0.1667, 0.236], ["C", 0.8333, 0.5, 0.236], ["C", 0.0, 0.8333, 0.236], ["C", 0.0, 0.3333, 0.236], ["H", 0.1667, 0.6667, 0.2596], ["H", 0.3333, 0.0, 0.2596], ["H", 0.1667, 0.1667, 0.2596], ["H", 0.3333, 0.5, 0.2596], ["H", 0.5, 0.8333, 0.2596], ["H", 0.5, 0.3333, 0.2596], ["H", 0.6667, 0.6667, 0.2596], ["H", 0.8333, 0.0, 0.2596], ["H", 0.6667, 0.1667, 0.2596], ["H", 0.8333, 0.5, 0.2596], ["H", 0.0, 0.8333, 0.2596], ["H", 0.0, 0.3333, 0.2596], ["O", 0.0118, 0.311, 0.7469], ["O", 0.5004, 0.0206, 0.9652], ["Ta", 0.5122, 0.1798, 0.9399], ["O", 0.3231, 0.358, 0.9207], ["Ta", 0.8118, 0.4226, 0.6711], ["Si", 0.0762, 0.8614, 0.7218], ["O", 0.6578, 0.8374, 0.9661], ["Ta", 0.2987, 0.7589, 0.7576], ["O", 0.2282, 0.4772, 0.8398], ["O", 0.3543, 0.0851, 0.6955], ["O", 0.2012, 0.8383, 0.7369], ["Ta", 0.4697, 0.7399, 0.6729], ["O", 0.5913, 0.9256, 0.882], ["O", 0.406, 0.9481, 0.7825], ["O", 0.465, 0.0448, 0.9095], ["O", 0.1711, 0.3404, 0.6394], ["O", 0.3535, 0.7472, 0.8505], ["O", 0.0678, 0.4791, 0.9152], ["O", 0.9263, 0.1819, 0.696], ["O", 0.6785, 0.3758, 0.6386], ["Ta", 0.5024, 0.0482, 0.6867], ["O", 0.54, 0.5343, 0.9637], ["O", 0.8082, 0.8389, 0.8073], ["O", 0.6865, 0.2365, 0.6838], ["O", 0.76, 0.5403, 0.6936], ["O", 0.8419, 0.8694, 0.692], ["O", 0.351, 0.6904, 0.6385], ["O", 0.7019, 0.5892, 0.9088], ["O", 0.8437, 0.0386, 0.8631], ["Si", 0.7568, 0.0106, 0.8951], ["O", 0.1821, 0.2733, 0.6969], ["O", 0.3003, 0.3419, 0.7509], ["Si", 0.0154, 0.8386, 0.654], ["O", 0.7887, 0.009, 0.7648], ["O", 0.8268, 0.7007, 0.9633], ["O", 0.9623, 0.484, 0.64], ["O", 0.2033, 0.6724, 0.7927], ["O", 0.5521, 0.0871, 0.7299], ["Ta", 0.1161, 0.4138, 0.7108], ["O", 0.9903, 0.9777, 0.642], ["O", 0.1499, 0.7923, 0.9629], ["O", 0.1583, 0.8562, 0.6376], ["O", 0.3828, 0.8334, 0.6919], ["O", 0.0341, 0.1928, 0.913], ["O", 0.344, 0.1701, 0.9618], ["O", 0.8357, 0.1456, 0.6394], ["O", 0.4441, 0.351, 0.6957], ["O", 0.9626, 0.3794, 0.8052], ["O", 0.8413, 0.1834, 0.9662], ["O", 0.3768, 0.025, 0.854], ["Ta", 0.4296, 0.6251, 0.8348], ["O", 0.0554, 0.8187, 0.6868], ["O", 0.1338, 0.3156, 0.9627], ["Ta", 0.1805, 0.1757, 0.9325], ["O", 0.2116, 0.5811, 0.7355], ["O", 0.6476, 0.832, 0.6418], ["Ta", 0.9236, 0.9905, 0.8318], ["O", 0.9838, 0.4568, 0.6948], ["Ta", 0.9003, 0.2171, 0.7791], ["Ta", 0.7465, 0.6922, 0.7129], ["O", 0.5377, 0.32, 0.9132], ["Ta", 0.9605, 0.2942, 0.9344], ["O", 0.5397, 0.6007, 0.8618], ["Ta", 0.1705, 0.6521, 0.9399], ["Ta", 0.389, 0.326, 0.7867], ["O", 0.4868, 0.5162, 0.6399], ["O", 0.3151, 0.6576, 0.9635], ["Ta", 0.5034, 0.477, 0.8984], ["O", 0.7801, 0.8963, 0.9139], ["O", 0.2128, 0.087, 0.8991], ["Ta", 0.2921, 0.2027, 0.7207], ["O", 0.3346, 0.2167, 0.6407], ["O", 0.0043, 0.4884, 0.9648], ["O", 0.5727, 0.6715, 0.696], ["O", 0.2568, 0.768, 0.9065], ["O", 0.5474, 0.7904, 0.8105], ["O", 0.7162, 0.1953, 0.7819], ["O", 0.437, 0.5079, 0.802], ["Ta", 0.2821, 0.131, 0.8579], ["O", 0.3014, 0.5319, 0.6844], ["O", 0.667, 0.681, 0.7517], ["Ta", 0.4044, 0.8958, 0.8799], ["O", 0.4998, 0.6386, 0.9167], ["Ta", 0.5244, 0.129, 0.7676], ["Ta", 0.1032, 0.5453, 0.8253], ["O", 0.4016, 0.3235, 0.8659], ["Ta", 0.6827, 0.7155, 0.9374], ["O", 0.9226, 0.7526, 0.7362], ["O", 0.7925, 0.1676, 0.9096], ["O", 0.023, 0.6089, 0.8497], ["O", 0.671, 0.3171, 0.964], ["O", 0.4903, 0.792, 0.7532], ["O", 0.0798, 0.9845, 0.847], ["Ta", 0.6571, 0.8199, 0.7757], ["O", 0.0469, 0.0294, 0.9623], ["O", 0.9924, 0.1459, 0.8063], ["O", 0.2823, 0.1928, 0.8161], ["O", 0.8699, 0.696, 0.6402], ["Ta", 0.3364, 0.3729, 0.6646], ["O", 0.6397, 0.9572, 0.6868], ["O", 0.1105, 0.0266, 0.7244], ["Ta", 0.8302, 0.0297, 0.6729], ["O", 0.5613, 0.323, 0.7858], ["O", 0.4956, 0.0221, 0.6429], ["O", 0.3582, 0.1506, 0.7561]]}, "structure_after_r2scan": {"lattice_angstrom": [[9.228, 5.328, 0.0], [-9.228, 5.328, 0.0], [0.0, 0.0, 45.348]], "sites_fractional": [["Si", 0.9931, 0.4963, 0.6048], ["Si", 0.1668, 0.8369, 0.6025], ["Si", 0.9979, 0.9972, 0.6036], ["Si", 0.1646, 0.3334, 0.6042], ["Si", 0.3331, 0.6682, 0.6033], ["Si", 0.3323, 0.1716, 0.6048], ["Si", 0.4982, 0.5024, 0.6036], ["Si", 0.6607, 0.8304, 0.605], ["Si", 0.4987, 0.0029, 0.6065], ["Si", 0.6667, 0.338, 0.6034], ["Si", 0.8368, 0.669, 0.6037], ["Si", 0.832, 0.1626, 0.6042], ["C", 0.1636, 0.6656, 0.5914], ["C", 0.3351, 0.0046, 0.5912], ["C", 0.1633, 0.1651, 0.5907], ["C", 0.3315, 0.5006, 0.5898], ["C", 0.4992, 0.837, 0.5906], ["C", 0.4988, 0.3355, 0.5903], ["C", 0.6672, 0.6673, 0.5913], ["C", 0.8306, 0.9957, 0.5907], ["C", 0.6662, 0.1679, 0.5917], ["C", 0.8327, 0.5024, 0.5896], ["C", 0.9994, 0.8345, 0.5889], ["C", 0.9977, 0.3321, 0.5909], ["Si", 0.1657, 0.6659, 0.5491], ["Si", 0.3343, 0.0014, 0.5492], ["Si", 0.1658, 0.1659, 0.5489], ["Si", 0.3328, 0.4999, 0.5486], ["Si", 0.5002, 0.8347, 0.5491], ["Si", 0.4996, 0.3336, 0.5488], ["Si", 0.6669, 0.6667, 0.5491], ["Si", 0.8328, 0.9987, 0.5489], ["Si", 0.6663, 0.1664, 0.5494], ["Si", 0.8334, 0.5006, 0.5485], ["Si", 0.9995, 0.8336, 0.5481], ["Si", 0.9996, 0.3331, 0.5491], ["C", 0.1667, 0.5, 0.535], ["C", 0.3333, 0.8333, 0.535], ["C", 0.1667, 1.0, 0.535], ["C", 0.3333, 0.3333, 0.535], ["C", 0.5, 0.6667, 0.535], ["C", 0.5, 0.1667, 0.535], ["C", 0.6667, 0.5, 0.535], ["C", 0.8333, 0.8333, 0.535], ["C", 0.6667, 1.0, 0.535], ["C", 0.8333, 0.3333, 0.535], ["C", 0.0, 0.6667, 0.535], ["C", 0.0, 0.1667, 0.535], ["Si", 0.1667, 0.5, 0.4933], ["Si", 0.3333, 0.8333, 0.4933], ["Si", 0.1667, 1.0, 0.4933], ["Si", 0.3333, 0.3333, 0.4933], ["Si", 0.5, 0.6667, 0.4933], ["Si", 0.5, 0.1667, 0.4933], ["Si", 0.6667, 0.5, 0.4933], ["Si", 0.8333, 0.8333, 0.4933], ["Si", 0.6667, 1.0, 0.4933], ["Si", 0.8333, 0.3333, 0.4933], ["Si", 0.0, 0.6667, 0.4933], ["Si", 0.0, 0.1667, 0.4933], ["C", 0.1667, 0.6667, 0.4794], ["C", 0.3333, 0.0, 0.4794], ["C", 0.1667, 0.1667, 0.4794], ["C", 0.3333, 0.5, 0.4794], ["C", 0.5, 0.8333, 0.4794], ["C", 0.5, 0.3333, 0.4794], ["C", 0.6667, 0.6667, 0.4794], ["C", 0.8333, 0.0, 0.4794], ["C", 0.6667, 0.1667, 0.4794], ["C", 0.8333, 0.5, 0.4794], ["C", 0.0, 0.8333, 0.4794], ["C", 0.0, 0.3333, 0.4794], ["Si", 0.1667, 0.6667, 0.4377], ["Si", 0.3333, 0.0, 0.4377], ["Si", 0.1667, 0.1667, 0.4377], ["Si", 0.3333, 0.5, 0.4377], ["Si", 0.5, 0.8333, 0.4377], ["Si", 0.5, 0.3333, 0.4377], ["Si", 0.6667, 0.6667, 0.4377], ["Si", 0.8333, 0.0, 0.4377], ["Si", 0.6667, 0.1667, 0.4377], ["Si", 0.8333, 0.5, 0.4377], ["Si", 0.0, 0.8333, 0.4377], ["Si", 0.0, 0.3333, 0.4377], ["C", 1.0, 0.5, 0.424], ["C", 0.1667, 0.8333, 0.424], ["C", 0.0, 0.0, 0.424], ["C", 0.1667, 0.3333, 0.424], ["C", 0.3333, 0.6667, 0.424], ["C", 0.3333, 0.1667, 0.424], ["C", 0.5, 0.5, 0.424], ["C", 0.6667, 0.8333, 0.424], ["C", 0.5, 1.0, 0.424], ["C", 0.6667, 0.3333, 0.424], ["C", 0.8333, 0.6667, 0.424], ["C", 0.8333, 0.1667, 0.424], ["Si", 1.0, 0.5, 0.3822], ["Si", 0.1667, 0.8333, 0.3822], ["Si", 0.0, 0.0, 0.3822], ["Si", 0.1667, 0.3333, 0.3822], ["Si", 0.3333, 0.6667, 0.3822], ["Si", 0.3333, 0.1667, 0.3822], ["Si", 0.5, 0.5, 0.3822], ["Si", 0.6667, 0.8333, 0.3822], ["Si", 0.5, 1.0, 0.3822], ["Si", 0.6667, 0.3333, 0.3822], ["Si", 0.8333, 0.6667, 0.3822], ["Si", 0.8333, 0.1667, 0.3822], ["C", 0.1667, 0.6667, 0.3683], ["C", 0.3333, 0.0, 0.3683], ["C", 0.1667, 0.1667, 0.3683], ["C", 0.3333, 0.5, 0.3683], ["C", 0.5, 0.8333, 0.3683], ["C", 0.5, 0.3333, 0.3683], ["C", 0.6667, 0.6667, 0.3683], ["C", 0.8333, 0.0, 0.3683], ["C", 0.6667, 0.1667, 0.3683], ["C", 0.8333, 0.5, 0.3683], ["C", 0.0, 0.8333, 0.3683], ["C", 0.0, 0.3333, 0.3683], ["H", 0.1667, 0.6667, 0.3447], ["H", 0.3333, 0.0, 0.3447], ["H", 0.1667, 0.1667, 0.3447], ["H", 0.3333, 0.5, 0.3447], ["H", 0.5, 0.8333, 0.3447], ["H", 0.5, 0.3333, 0.3447], ["H", 0.6667, 0.6667, 0.3447], ["H", 0.8333, 0.0, 0.3447], ["H", 0.6667, 0.1667, 0.3447], ["H", 0.8333, 0.5, 0.3447], ["H", 0.0, 0.8333, 0.3447], ["H", 0.0, 0.3333, 0.3447], ["Si", 0.9983, 0.4959, 0.0014], ["Si", 0.1631, 0.8249, 0.9996], ["Si", 0.0081, 0.0011, 0.9981], ["Si", 0.162, 0.3293, 0.999], ["Si", 0.3331, 0.6635, 0.0007], ["Si", 0.3359, 0.165, 0.0004], ["Si", 0.5083, 0.5042, 0.9989], ["Si", 0.6659, 0.8325, 0.0011], ["Si", 0.5007, 0.9988, 0.0012], ["Si", 0.6691, 0.3302, 0.0005], ["Si", 0.8317, 0.6709, 0.9992], ["Si", 0.8335, 0.166, 0.0013], ["C", 0.1664, 0.6629, 0.0145], ["C", 0.3301, 0.9957, 0.0133], ["C", 0.1704, 0.168, 0.0132], ["C", 0.3337, 0.4963, 0.0121], ["C", 0.4981, 0.8313, 0.0141], ["C", 0.5019, 0.3324, 0.0131], ["C", 0.668, 0.6682, 0.0153], ["C", 0.838, 0.9999, 0.0128], ["C", 0.6675, 0.1646, 0.0151], ["C", 0.8331, 0.5013, 0.0128], ["C", 0.0019, 0.8332, 0.013], ["C", 0.0002, 0.3317, 0.0148], ["Si", 0.1666, 0.6661, 0.0558], ["Si", 0.332, 0.9989, 0.0553], ["Si", 0.1674, 0.1671, 0.0552], ["Si", 0.3333, 0.499, 0.0548], ["Si", 0.4993, 0.8326, 0.0557], ["Si", 0.5002, 0.3334, 0.0551], ["Si", 0.667, 0.6668, 0.0558], ["Si", 0.8347, 0.9997, 0.055], ["Si", 0.6669, 0.1663, 0.056], ["Si", 0.8329, 0.5004, 0.0551], ["Si", 0.0001, 0.8335, 0.055], ["Si", 0.0004, 0.3331, 0.0559], ["C", 0.1667, 0.5, 0.0693], ["C", 0.3333, 0.8333, 0.0693], ["C", 0.1667, 1.0, 0.0693], ["C", 0.3333, 0.3333, 0.0693], ["C", 0.5, 0.6667, 0.0693], ["C", 0.5, 0.1667, 0.0693], ["C", 0.6667, 0.5, 0.0693], ["C", 0.8333, 0.8333, 0.0693], ["C", 0.6667, 1.0, 0.0693], ["C", 0.8333, 0.3333, 0.0693], ["C", 0.0, 0.6667, 0.0693], ["C", 0.0, 0.1667, 0.0693], ["Si", 0.1667, 0.5, 0.111], ["Si", 0.3333, 0.8333, 0.111], ["Si", 0.1667, 1.0, 0.111], ["Si", 0.3333, 0.3333, 0.111], ["Si", 0.5, 0.6667, 0.111], ["Si", 0.5, 0.1667, 0.111], ["Si", 0.6667, 0.5, 0.111], ["Si", 0.8333, 0.8333, 0.111], ["Si", 0.6667, 1.0, 0.111], ["Si", 0.8333, 0.3333, 0.111], ["Si", 0.0, 0.6667, 0.111], ["Si", 0.0, 0.1667, 0.111], ["C", 0.1667, 0.6667, 0.125], ["C", 0.3333, 0.0, 0.125], ["C", 0.1667, 0.1667, 0.125], ["C", 0.3333, 0.5, 0.125], ["C", 0.5, 0.8333, 0.125], ["C", 0.5, 0.3333, 0.125], ["C", 0.6667, 0.6667, 0.125], ["C", 0.8333, 0.0, 0.125], ["C", 0.6667, 0.1667, 0.125], ["C", 0.8333, 0.5, 0.125], ["C", 0.0, 0.8333, 0.125], ["C", 0.0, 0.3333, 0.125], ["Si", 0.1667, 0.6667, 0.1666], ["Si", 0.3333, 0.0, 0.1666], ["Si", 0.1667, 0.1667, 0.1666], ["Si", 0.3333, 0.5, 0.1666], ["Si", 0.5, 0.8333, 0.1666], ["Si", 0.5, 0.3333, 0.1666], ["Si", 0.6667, 0.6667, 0.1666], ["Si", 0.8333, 0.0, 0.1666], ["Si", 0.6667, 0.1667, 0.1666], ["Si", 0.8333, 0.5, 0.1666], ["Si", 0.0, 0.8333, 0.1666], ["Si", 0.0, 0.3333, 0.1666], ["C", 1.0, 0.5, 0.1803], ["C", 0.1667, 0.8333, 0.1803], ["C", 0.0, 0.0, 0.1803], ["C", 0.1667, 0.3333, 0.1803], ["C", 0.3333, 0.6667, 0.1803], ["C", 0.3333, 0.1667, 0.1803], ["C", 0.5, 0.5, 0.1803], ["C", 0.6667, 0.8333, 0.1803], ["C", 0.5, 1.0, 0.1803], ["C", 0.6667, 0.3333, 0.1803], ["C", 0.8333, 0.6667, 0.1803], ["C", 0.8333, 0.1667, 0.1803], ["Si", 1.0, 0.5, 0.2221], ["Si", 0.1667, 0.8333, 0.2221], ["Si", 0.0, 0.0, 0.2221], ["Si", 0.1667, 0.3333, 0.2221], ["Si", 0.3333, 0.6667, 0.2221], ["Si", 0.3333, 0.1667, 0.2221], ["Si", 0.5, 0.5, 0.2221], ["Si", 0.6667, 0.8333, 0.2221], ["Si", 0.5, 1.0, 0.2221], ["Si", 0.6667, 0.3333, 0.2221], ["Si", 0.8333, 0.6667, 0.2221], ["Si", 0.8333, 0.1667, 0.2221], ["C", 0.1667, 0.6667, 0.236], ["C", 0.3333, 0.0, 0.236], ["C", 0.1667, 0.1667, 0.236], ["C", 0.3333, 0.5, 0.236], ["C", 0.5, 0.8333, 0.236], ["C", 0.5, 0.3333, 0.236], ["C", 0.6667, 0.6667, 0.236], ["C", 0.8333, 0.0, 0.236], ["C", 0.6667, 0.1667, 0.236], ["C", 0.8333, 0.5, 0.236], ["C", 0.0, 0.8333, 0.236], ["C", 0.0, 0.3333, 0.236], ["H", 0.1667, 0.6667, 0.2596], ["H", 0.3333, 0.0, 0.2596], ["H", 0.1667, 0.1667, 0.2596], ["H", 0.3333, 0.5, 0.2596], ["H", 0.5, 0.8333, 0.2596], ["H", 0.5, 0.3333, 0.2596], ["H", 0.6667, 0.6667, 0.2596], ["H", 0.8333, 0.0, 0.2596], ["H", 0.6667, 0.1667, 0.2596], ["H", 0.8333, 0.5, 0.2596], ["H", 0.0, 0.8333, 0.2596], ["H", 0.0, 0.3333, 0.2596], ["O", 0.0118, 0.2655, 0.745], ["O", 0.4998, 0.0122, 0.9658], ["Ta", 0.5136, 0.1689, 0.9406], ["O", 0.3272, 0.3426, 0.9215], ["Ta", 0.8116, 0.4017, 0.6704], ["Si", 0.0774, 0.847, 0.7221], ["O", 0.6544, 0.8271, 0.9658], ["Ta", 0.2913, 0.7266, 0.757], ["O", 0.2383, 0.4522, 0.835], ["O", 0.3592, 0.0696, 0.6964], ["O", 0.1934, 0.8088, 0.7368], ["Ta", 0.4697, 0.7217, 0.6726], ["O", 0.5996, 0.9155, 0.8815], ["O", 0.3987, 0.9152, 0.7817], ["O", 0.4749, 0.0319, 0.9102], ["O", 0.1733, 0.3306, 0.6399], ["O", 0.3622, 0.7225, 0.8541], ["O", 0.0713, 0.4699, 0.9158], ["O", 0.9326, 0.162, 0.694], ["O", 0.6757, 0.3588, 0.639], ["Ta", 0.5036, 0.0287, 0.6865], ["O", 0.5399, 0.5261, 0.9642], ["O", 0.7975, 0.7848, 0.8086], ["O", 0.6851, 0.2166, 0.6845], ["O", 0.7678, 0.5228, 0.6935], ["O", 0.8417, 0.8503, 0.69], ["O", 0.3488, 0.6788, 0.6389], ["O", 0.7029, 0.5738, 0.9101], ["O", 0.8513, 0.0104, 0.8625], ["Si", 0.7647, 0.9961, 0.8941], ["O", 0.1873, 0.2518, 0.6967], ["O", 0.3142, 0.3277, 0.7522], ["Si", 0.0112, 0.8307, 0.6545], ["O", 0.7801, 0.9462, 0.7636], ["O", 0.8269, 0.6938, 0.9638], ["O", 0.9639, 0.4784, 0.6403], ["O", 0.1929, 0.6405, 0.7919], ["O", 0.5516, 0.0583, 0.73], ["Ta", 0.1124, 0.3844, 0.7096], ["O", 0.9872, 0.9711, 0.6421], ["O", 0.1512, 0.7896, 0.9633], ["O", 0.1552, 0.8526, 0.6378], ["O", 0.3842, 0.813, 0.6932], ["O", 0.0405, 0.1827, 0.9127], ["O", 0.346, 0.1623, 0.9621], ["O", 0.8317, 0.139, 0.6397], ["O", 0.449, 0.3375, 0.6957], ["O", 0.9614, 0.3204, 0.8026], ["O", 0.8397, 0.1808, 0.9655], ["O", 0.3804, 0.0085, 0.8545], ["Ta", 0.4362, 0.6107, 0.8352], ["O", 0.0574, 0.8098, 0.687], ["O", 0.1325, 0.3061, 0.9624], ["Ta", 0.1816, 0.1598, 0.9323], ["O", 0.199, 0.5457, 0.7359], ["O", 0.6491, 0.8234, 0.6414], ["Ta", 0.9176, 0.9432, 0.8316], ["O", 0.9792, 0.428, 0.6947], ["Ta", 0.8969, 0.1595, 0.776], ["Ta", 0.748, 0.6716, 0.7118], ["O", 0.5405, 0.3038, 0.9123], ["Ta", 0.9652, 0.2849, 0.9337], ["O", 0.5457, 0.583, 0.862], ["Ta", 0.1687, 0.6464, 0.9407], ["Ta", 0.4113, 0.3141, 0.7872], ["O", 0.4868, 0.5063, 0.6401], ["O", 0.3151, 0.6539, 0.9636], ["Ta", 0.5058, 0.4618, 0.8986], ["O", 0.7834, 0.8824, 0.9143], ["O", 0.2136, 0.0691, 0.8991], ["Ta", 0.3019, 0.1895, 0.7216], ["O", 0.3357, 0.2027, 0.6406], ["O", 0.0043, 0.4873, 0.965], ["O", 0.5752, 0.6538, 0.6948], ["O", 0.2587, 0.7601, 0.907], ["O", 0.5525, 0.7771, 0.8117], ["O", 0.7163, 0.1425, 0.7805], ["O", 0.4749, 0.5064, 0.8009], ["Ta", 0.2831, 0.1126, 0.8576], ["O", 0.3015, 0.5131, 0.6848], ["O", 0.6549, 0.6288, 0.7498], ["Ta", 0.4113, 0.8836, 0.881], ["O", 0.4987, 0.6226, 0.9165], ["Ta", 0.5262, 0.0963, 0.7681], ["Ta", 0.0936, 0.4928, 0.8213], ["O", 0.3963, 0.3043, 0.867], ["Ta", 0.6808, 0.7027, 0.9381], ["O", 0.9205, 0.744, 0.7364], ["O", 0.8024, 0.1544, 0.9079], ["O", 0.0096, 0.5394, 0.8483], ["O", 0.6661, 0.3114, 0.9644], ["O", 0.4777, 0.7437, 0.7554], ["O", 0.0855, 0.9577, 0.8458], ["Ta", 0.6459, 0.7621, 0.7767], ["O", 0.0481, 0.0207, 0.9625], ["O", 0.9854, 0.0884, 0.8038], ["O", 0.2929, 0.1851, 0.816], ["O", 0.8678, 0.6894, 0.6402], ["Ta", 0.3396, 0.3566, 0.6642], ["O", 0.6402, 0.9384, 0.6869], ["O", 0.1203, 0.0138, 0.7268], ["Ta", 0.8285, 0.0105, 0.6711], ["O", 0.5717, 0.2881, 0.7888], ["O", 0.4939, 0.0081, 0.6431], ["O", 0.3755, 0.14, 0.7561]]}, "definitions": "The barrier for holes is the channel's valence edge less the insulator's, and that for electrons is the insulator's conduction edge less the channel's. By our own rule, the glass's valence edge passes over one filled level for every 20 anions, which in oxides usually puts it 0.2 to 0.7 eV under the highest, and with nitrogen can put it further. Its conduction edge passes over up to as many empty levels that are spread over fewer than ten atoms.", "run_times": ["r²SCAN and HSE06 on the channel's crystal (8 atoms): 8 s on 16 vCPUs (Intel Xeon).", "melt, quench and vibrations of the glass with PET-MAD, 6 runs (100 atoms): 1,555 to 1,980 s each on 4 vCPUs (AMD EPYC).", "r²SCAN relaxation of the glass in the DFT code, 6 runs (100 atoms): 198 to 371 s each on 16 vCPUs (AMD EPYC, Intel Xeon).", "levels of the glass in the DFT code, once with HSE06 and twice with dielectric-dependent PBE0, 6 runs (100 atoms): 230 to 503 s each on 16 vCPUs (AMD EPYC, Intel Xeon).", "melt and quench of the insulator on the channel with PET-MAD, 10 runs (273 atoms): 655 to 1,589 s each on 16 vCPUs (AMD EPYC, Intel Xeon).", "r²SCAN relaxation of the stack in the DFT code, 10 runs (369 atoms): 170 to 363 s each on 16 vCPUs (AMD EPYC, Intel Xeon)."]}